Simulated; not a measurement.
{"formula": "LiEu2RuO6", "space_group": "P2_1/c", "property": "effective masses", "method": {"name": "r²SCAN without spin–orbit coupling or phonons, as the bare bands' conductivity masses, averaged over each edge's carriers at 300 K", "program": "The DFT code and BoltzTraP2 26.3.1"}, "notes": ["A carrier's mass is the harmonic mean over directions.", "The distance to the next band is the least at one k-point, among the states within 0.1 eV of the edge.", "Spin–orbit coupling on its heavy atoms can change the masses markedly.", "The moments are held in their order, which a real crystal may have lost at 300 K. Another order, even of nearly the same energy, can halve or double a heavy mass.", "Values are capped at 50 mₑ. A heavier mass is only rough, and the interpolation's noise can make it far too light.", "The remaining notes are on the crystal's structure and ground state.", "r²SCAN puts Eu's filled 4f levels too high, which narrows the gap of a compound of divalent Eu or closes it, and its volume can be 5% too small. It also binds trivalent Eu too weakly, by about 0.6 eV for each Eu atom beyond its usual error, in our test against measurement.", "Beside the open 4f shell of trivalent Ce, Eu or Yb, the gap in r²SCAN usually opens at the 4f levels, and was 4 to 8 times too narrow in our tests on five oxides.", "r²SCAN can choose the wrong magnetic order, or give one to a crystal that really has none."], "caution": "Some of these results are doubtful; see the notes after them.", "values": {"electron_mass_mₑ": 20, "electron_masses_by_direction_mₑ": {"at 16° from the normal to the bc plane": 11, "at 16° from c": 27, "along b": "over 50"}, "electron_density_of_states_mass_mₑ": 24, "effective_density_of_conduction_states_at_300_K_per_cm3": 2.9e+21, "distance_to_the_next_conduction_band_of_its_spin_eV": 0.0, "hole_mass_mₑ": 4.0, "hole_masses_by_direction_mₑ": {"along b": 2.7, "at 5° from c": 3.7, "at 5° from the normal to the bc plane": 8.9}, "hole_density_of_states_mass_mₑ": 6.7, "effective_density_of_valence_states_at_300_K_per_cm3": 4.3e+20, "distance_to_the_next_valence_band_of_its_spin_eV": 0.0}, "structure": {"cell": {"a": 5.391, "b": 5.669, "c": 9.288, "beta": 125.05}, "sites": [["Li", "2a", 0, 0, 0], ["Eu", "4e", 0.2422, 0.0642, 0.7493], ["Ru", "2d", 0.5, 0, 0.5], ["O", "4e", 0.154, 0.1764, 0.4552], ["O", "4e", 0.2775, 0.7053, 0.4529], ["O", "4e", 0.346, 0.0295, 0.2535]], "relaxed_in": "r²SCAN", "starting_structure": "a calculated one from the Alexandria database"}, "ground_state": {"method": "r²SCAN", "program": "dft", "energy_above_hull_meV_per_atom": 0, "magnetic_order": "antiferromagnetic"}, "notes_on_the_results": {"notes": ["Electrons: 10.9 mₑ at 16° from the normal to the bc plane, 26.9 at 16° from c and 54 along b, with a harmonic mean of 20.3. Their density-of-states mass, with all bands and valleys, is 23.6 mₑ. Two bands of one spin meet at the edge, to within 5 meV.", "The gap of these bands, 0.16 eV, is well under HSE06's, 2.52, but HSE06 can overstate the gaps of such compounds, so either may be the nearer.", "The real crystal may be a metal, without these band edges.", "The magnetic cell is twice as large as the crystal's primitive cell. That folds the bands, so the next band can be the same one, brought from another wavevector.", "The remaining notes are on the crystal's structure and ground state.", "Its Eu has a moment of about 6 μB, which marks it as trivalent, or nearly so. The real trivalent ion has no moment in its ground state, since its orbital moment, which is left out here, cancels its spin. r²SCAN also puts its one empty majority-spin 4f level at or just above the Fermi level, which closes any real gap or makes it far too narrow.", "Against the structure on which the magnetic orders were first compared, the lowest one's relaxation shifts atoms by up to 0.08 Å.", "The ground state leaves out spin–orbit coupling, which is strong on Ru, and can change or remove the moments, and with them the order and any gap."], "on_the_method": {"known_error": "We have no test on magnets or on bands as narrow as its electrons' and holes', whose masses depend strongly on the functional, and whose real carriers often hop as small polarons."}}, "run_times": {"this_property": ["r²SCAN single point with band energies, 9 runs (40 atoms, 210 k-points, spin-polarised): from 43 s (bands at 39 k-points) to 7.8 min (bands at 160 k-points) on 16 vCPUs, summing to 37 min.", "BoltzTraP2, band interpolation and Boltzmann transport (40 atoms, 24 bands, 330 irreducible k-points): 9 s on 4 vCPUs (AMD EPYC).", "Together these used 10 vCPU-hours."]}}